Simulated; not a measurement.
{"formula": "Ba2Au3ZnGa4", "space_group": "P-4m2", "property": "orbital make-up of the electronic states", "method": {"name": "r²SCAN, with Löwdin's projections of the states", "program": "our DFT code", "known_error": "In our tests on 61 crystals, our DFT code and VASP agreed within 0.05 eV on a centre and 1 point on a share nine times in ten, but another choice of orbitals often changes a share by 10 to 60% of itself, and typically moves a centre by 0.1 eV, or by 0.3 for an early metal's d and 0.7 for a metal's p."}, "notes": ["Our DFT code projects the states on free atoms' orbitals, made orthogonal by Löwdin's method, and our own script averages over energy, so counts and shares are approximate.", "A shell's centre is the mean energy of the middle 80% of its filled states, over all its element's atoms, and its marks are the means around their 10% and 90% points. Its count includes its share of the bonds, so a formally empty shell has one too.", "In our tests against measurement (in arXiv:1505.05245 and arXiv:2007.11150), r²SCAN put the d states of Zn and Cd 1.6 to 3.2 eV too high.", "Energies are from the Fermi level, and states are counted down to −12 eV, or −17 for Ba 5p, Zn 3d, Ga 4s and Ga 4p. A shell may have gaps between its marks, so its centre is a mean and needn't be a level. Weight in a distant band can pull a mark far out, and the centre too.", "Densities of states are of both spins, and are converged to about 5%, except beside narrow peaks and in dips. Those at the Fermi level are averaged over about 0.1 eV, so beside a steep edge they take in its tail.", "The rest of the states lies in shells that aren't named, such as most elements' outer s, or in no orbital, as between the atoms. Most metals' empty p shells aren't projected on, so their neighbours' counts and shares take in part of that weight.", "The empty d shell of Ba is projected on for the shares, and not for the counts.", "The d shell of Ba is wide enough to take in part of the neighbours' states, so its weight at the Fermi level can be too high.", "These states are calculated without spin–orbit coupling, which would split Au 5d and Ba 5p."], "structure": {"cell": {"a": 4.616, "c": 10.614}, "sites": [["Ba", "2g", 0, 0.5, 0.2494], ["Au", "1a", 0, 0, 0], ["Au", "2g", 0, 0.5, 0.6243], ["Zn", "1b", 0.5, 0.5, 0], ["Ga", "1c", 0.5, 0.5, 0.5], ["Ga", "1d", 0, 0, 0.5], ["Ga", "2g", 0, 0.5, 0.8767]], "relaxed_in": "r²SCAN", "starting_structure": "a calculated one from the Alexandria database"}, "values": {"filled_shells": {"Ba 5p": {"electrons_per_atom": 6.0, "centre_eV": -13.44, "lower_mark_eV": -13.6, "upper_mark_eV": -12.4}, "Au 5d": {"electrons_per_atom": 9.6, "centre_eV": -4.92, "lower_mark_eV": -5.9, "upper_mark_eV": -3.8}, "Zn 3d": {"electrons_per_atom": 10.0, "centre_eV": -7.35, "lower_mark_eV": -7.8, "upper_mark_eV": -6.9}, "Ga 4s": {"electrons_per_atom": 1.5, "centre_eV": -6.03, "lower_mark_eV": -8.5, "upper_mark_eV": -1.7}, "Ga 4p": {"electrons_per_atom": 2.6, "centre_eV": -2.64, "lower_mark_eV": -7.2, "upper_mark_eV": -0.3}}, "states_at_the_fermi_level_per_eV_per_atom": 0.54, "mean_states_per_eV_per_atom_in_ranges_from_the_fermi_level": {"−1.5 to 0 eV": 0.45, "−0.3 to 0 eV": 0.56, "0 to 0.3 eV": 0.47, "0 to 1.5 eV": 0.39}, "shares_at_the_fermi_level_percent": {"Ga 4p": 54, "Ba 5d": 26, "Au 5d": 6, "Ga 4s": 4, "the rest": 10}, "states_at_the_fermi_level_per_eV_per_atom_of_its_element": {"Ba 5d": 0.71, "Au 5d": 0.11, "Zn 3d": 0.015, "Ga 4s": 0.051, "Ga 4p": 0.73}}, "ground_state": {"method": "r²SCAN", "program": "our DFT code", "energy_above_hull_meV_per_atom": 32, "magnetic_order": "none"}, "notes_on_the_results": {"notes": ["Within 1.5 eV of the Fermi level the density of states, per eV and atom and averaged over about 0.1 eV, is highest (0.61) at −0.35 eV. It stays above half of that from −1.83 to +1.38 eV, which reaches beyond those 1.5 eV. Within 1.5 eV of the Fermi level it is lowest (0.23) at the upper end of that range."]}, "run_times": {"this_property": ["Our DFT code, r²SCAN single point with density of states, 2 runs (10 atoms, 256 k-points, 1,372-point k-mesh for the density of states): 40 to 43 s each on 16 vCPUs (AMD EPYC).", "Of these, the runs added for the analysis of the shells (methods run: r²SCAN) used 11 vCPU-minutes.", "Of these, the runs added for the analysis of the Fermi level (methods run: r²SCAN) used 11 vCPU-minutes.", "A calculation may also rest on runs that weren't added for it."]}}